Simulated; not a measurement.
{"formula": "AsI3", "space_group": "R-3", "property": "relaxed structure and ground state", "method": {"name": "revPBE+D3", "program": "dft", "in_general": "The crystal is relaxed with density functional theory in a plane-wave PAW code, using revPBE+D3, with spin. That is revPBE, a GGA functional, with the D3(BJ) correction for dispersion forces. DFT starts from a learned potential's guess (PET-MAD or PET-OMat) where that lies near the starting structure, and from the starting structure too where the guess goes far. A few collinear magnetic orders are tried wherever a moment survives, and the relaxation keeps the starting symmetry unless such an order lowers it. All this is at 0 K, for perfectly ordered crystals, without zero-point energy, spin–orbit coupling or a Hubbard U.", "caveats": ["Spin–orbit coupling, which is left out, may narrow this gap. In our tests on 207 iodides, pooled over methods from PBE and r²SCAN to hybrids and G₀W₀, it took 0.2 eV off the gap in the median, and up to 0.5."]}, "values": {"volume_Å3_per_atom": 35.22, "density_g_per_cm3": 5.37, "formation_energy_eV_per_atom": -0.171, "band_gap_eV": 1.95, "least_direct_gap_eV": 1.98, "magnetic_order": "none"}, "structure": {"cell": {"a": 7.021, "c": 19.8}, "sites": [["As", "6c", 0, 0, 0.169], ["I", "18f", 0.0033, 0.331, 0.7489]], "relaxed_in": "revPBE+D3", "starting_structure": "a measured one from the Crystallography Open Database", "before_relaxation": {"space_group": "R-3", "cell": {"a": 7.208, "c": 21.436}, "sites": [["As", "6c", 0, 0, 0.1985], ["I", "18f", 0, 0.3182, 0.7489]]}}, "measured": ["Measured at an unlisted temperature: a = 7.208 Å and c = 21.436 Å (Trotter, Zeitschrift für Kristallographie 121, 81, 1965; COD 9008097). The relaxed volume is 12.4% smaller. In the measured cell, the relaxed fractional coordinates put every atom within 0.64 Å of its measured place."], "notes_on_the_results": {"notes": ["Relaxed AsI₃: space group R-3, 8 atoms in the primitive cell, 35.22 Å³ per atom, 5.37 g/cm³", "Neighbours: As has 6 I (3 at 2.83 and 3 at 2.90 Å) [AsI₆ octahedron]. I has 2 As at 2.83 and 2.90 Å (90° apart).", "The strongest bonds, judged by their lengths, form layers, and the shortest contact between those is I–I at 4.01 Å.", "DFT ends in this structure from a learned potential's guess, which lay near the starting structure.", "Formation energy: −0.171 eV per atom, from grey As (space group R-3m) and solid I₂ (space group Cmce).", "Magnetism: no moments survive from a start with parallel spins.", "Band gap (revPBE+D3): 1.95 eV, indirect, from a point near k = (0.22, −0.17, 0.56) to a point near k = (0.3, −0.14, 0.31). At their nearest, the two edges' k-points lie 0.12 Å⁻¹ apart. The least direct gap is 1.98 eV, at a point near k = (0.28, −0.16, 0.38). Spin–orbit coupling, which is left out, may narrow this gap. In our tests on 207 iodides, pooled over methods from PBE and r²SCAN to hybrids and G₀W₀, it took 0.2 eV off the gap in the median, and up to 0.5. Here k is in the reciprocal axes of the conventional cell."]}, "run_times": {"this_calculation": ["revPBE+D3 single point (8 atoms, 32 k-points, spin-polarised): 6 s on 4 vCPUs (AMD EPYC).", "revPBE+D3 relaxation, 2 runs (8 atoms): 19 s (50 k-points, 5 steps) and 34 s (32 k-points, 12 steps) on 4 vCPUs (AMD EPYC).", "revPBE+D3 relaxation (8 atoms, 162 k-points, 2 steps): 10 s on 16 vCPUs (Intel Xeon).", "revPBE+D3 single point with band energies, 3 runs (8 atoms, 50 k-points): from 10 s (bands at 41 k-points) to 18 s (bands at 90 k-points) on 4 vCPUs (AMD EPYC), summing to 38 s.", "s-dftd3, D3 dispersion energies at several volumes (8 atoms): 1 s on 4 vCPUs (AMD EPYC).", "Together these used 9.2 vCPU-minutes."]}}